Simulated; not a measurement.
{"formula": "CaZrO3", "space_group": "R3c", "property": "elastic stiffness", "method": {"name": "r²SCAN, from the stresses under strains of about 1% with the atoms relaxed, at 0 K", "program": "dft", "known_error": "In our tests of r²SCAN on semiconductors and insulators without moments, the bulk modulus was typically 6% from the measured one (167 crystals), and the shear modulus 4%, mostly too high (57)."}, "notes": ["The constants are the independent ones, in Voigt's notation, with x along a and y in the plane of a and b.", "The first three moduli are a polycrystal's, as Hill's means of Reuss's and Voigt's bounds, and they give the sound speeds and the Debye temperature. The hydrostatic bulk modulus is a single crystal's, in the limit of zero pressure. The minimum conductivity is Cahill's estimate of what vibrations alone would carry in the same solid fully disordered, at high temperature, and isn't the crystal's.", "An elastically stable crystal can still have unstable vibrations.", "The remaining notes are on the crystal's structure and ground state.", "The gap in r²SCAN is typically 20 to 30% too narrow, by our tests."], "values": {"bulk_modulus_GPa": 156, "shear_modulus_GPa": 78.0, "young_modulus_GPa": 200, "poisson_ratio": 0.29, "elastically_stable": true, "elastic_constants_GPa": {"C11": 292, "C12": 127, "C13": 98.4, "C33": 202, "C44": 78.1, "C14": 3.8}, "density_g_per_cm3": 4.49, "hydrostatic_bulk_modulus_GPa": 152, "bulk_modulus_bounds_GPa": [152, 159], "shear_modulus_bounds_GPa": [77.4, 78.6], "universal_anisotropy_index": 0.12, "bulk_over_shear_modulus": 2.0, "young_moduli_along_x_y_z_GPa": [218, 218, 156], "linear_compressibilities_along_x_y_z_per_TPa": [1.59, 1.59, 3.41], "longitudinal_sound_speed_km_per_s": 7.6, "transverse_sound_speed_km_per_s": 4.17, "mean_sound_speed_km_per_s": 4.64, "debye_temperature_K": 584, "minimum_lattice_thermal_conductivity_W_per_m_K": 1.6}, "measured": ["Measured on CaZrO3 (Pnma): Young's modulus 180 GPa (ceramic).", "Measured on CaZrO3 (Pnma): bulk modulus 154 GPa.", "Measured on CaZrO3 (Pnma): bulk modulus 154 GPa (high-pressure diffraction).", "Measured on CaZrO3 (perovskite type, Pnma): density 4.621 g/cm³ (X-ray cell volume)."], "structure": {"cell": {"a": 5.653, "c": 14.361}, "sites": [["Ca", "6a", 0, 0, 0], ["Zr", "6a", 0, 0, 0.2253], ["O", "18b", 0.075, 0.3481, 0.2942]], "relaxed_in": "r²SCAN", "starting_structure": "a calculated one from the Open Quantum Materials Database"}, "ground_state": {"method": "r²SCAN", "program": "dft", "energy_above_hull_meV_per_atom": 12, "magnetic_order": "none"}, "notes_on_the_results": {"notes": ["The remaining notes are on the crystal's structure and ground state.", "The crystal lies 12 meV per atom above another structure of this formula, a measured one (COD 1532747) in space group Pnma."]}, "run_times": {"this_property": ["r²SCAN relaxation in a fixed cell for the elastic constants, 4 runs (10 atoms, 5×5×5 k-mesh, 5 steps): 9 to 14 s each on 16 vCPUs (AMD EPYC), summing to 48 s.", "r²SCAN relaxation in a fixed cell for the elastic constants (10 atoms, 5×5×5 k-mesh, 3 steps): 11 s on 4 vCPUs (AMD EPYC).", "Together these used 14 vCPU-minutes."]}}